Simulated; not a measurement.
{"formula": "Li2SrAu2Sb2", "space_group": "R-3m", "property": "band gap", "method": {"name": "HSE06, without phonons or spin–orbit coupling, but for the values that name the coupling", "program": "dft", "known_error": "In our tests HSE06 closed several narrow gaps, of up to 0.3 eV, and an optical one of 0.75 eV. A zero can also be false where the real crystal has a lower symmetry."}, "values": {"band_gap_eV": 0.0, "band_gap_with_spin_orbit_eV": 0.0}, "structure": {"cell": {"a": 4.674, "c": 25.708}, "sites": [["Li", "6c", 0, 0, 0.1372], ["Sr", "3a", 0, 0, 0], ["Au", "6c", 0, 0, 0.4274], ["Sb", "6c", 0, 0, 0.2491]], "relaxed_in": "r²SCAN", "starting_structure": "a calculated one from the Alexandria database"}, "ground_state": {"method": "r²SCAN", "program": "dft", "energy_above_hull_meV_per_atom": 0, "band_gap_eV": 0.0, "band_gap_with_spin_orbit_eV": 0.0, "magnetic_order": "none"}, "notes_on_the_results": {"notes": ["The valence and conduction bands overlap, by at least 0.50 eV.", "When HSE06 is made self-consistent with spin–orbit coupling, any gap is still under 0.05 eV."]}, "run_times": {"this_property": ["HSE06 single point with band energies (7 atoms, 108 k-points, bands at 5 k-points): 20 s on 16 vCPUs (Intel Xeon).", "HSE06+SOC single point with band energies (7 atoms, 108 k-points, bands at 2 k-points): 5.3 min on 16 vCPUs (Intel Xeon).", "Together these used 90 vCPU-minutes."]}}